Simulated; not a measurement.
{"step": "Mo((CH3)3CN)2(NH2)* → Mo((CH3)3CN)2* + NH2*", "face": "β-Mo₂N(001)", "about": "Part of a network of reactions for the thermal atomic layer deposition of Mo2N on itself. The slab was cut from the crystal at rev-vdW-DF2's lattice (a = 4.244, c = 7.987 Å), and is 10.3 Å thick, with its lowest 67% of atoms held and Mo and N outermost. In rev-vdW-DF2 it had the lowest surface energy of 12 endings with the film's own formula, of 8 low-index faces that aren't polar, each in its smallest cell. In rev-vdW-DF2's tests of this slab with Cl, CO and an adatom, a finer k-mesh than the energies' moved an energy of adsorption by up to 0.03 eV (1.3%), a wider cell (where the site was the same) by 0.01 eV (0.4%), and more held layers by 0.01 eV (0.6%), where the percentages are of those energies' mean size. In rev-vdW-DF2 3.5% of the bulk crystal's phonon modes are imaginary, down to 125i cm⁻¹, so it may distort, though this slab didn't. By that functional's static energies this ending would take up more N wherever the film is stable, so a lone fragment here binds to a face that would probably be partly covered. Vibrations are taken on a rigid slab, so by the reduced mass the stretch of a bond to one of its N, other than H's, can be a quarter or more too low. The film is taken to be this form of the crystal, though it may grow in another, or be amorphous.", "method": "Plane-wave PAW DFT in our DFT code. rev-vdW-DF2 made the structures and vibrations, from starts that learned potentials proposed, and r²SCAN+rVV10, optB88-vdW and RPBE are single points on those structures. optB88-vdW is close kin to rev-vdW-DF2, so their agreement shows little, and RPBE has no dispersion, so it binds large fragments too weakly. A star marks what is adsorbed. Each fragment is alone in its cell on a clean face, where a film that grows is crowded and rough. Energies are electronic, with no zero-point energy unless they say so. The slab is Mo108N54, with its lowest 108 atoms held, in a cell of 1.62 nm² by 27.5 Å, with a dipole correction. Its k-mesh is 2×2 shifted for structures and 2×2 shifted for energies, which are extrapolated from a Gaussian smearing of 0.2 eV. Each energy had a search for lower electronic states. rev-vdW-DF2's also tested for a magnet, and the other methods have spin only where it found one. Wavenumbers are with the slab held still, so by the reduced mass the stretch of a bond to one of its atoms is too low, by up to about half where that atom is much the lighter. Reactants and products are each at their lowest found, and apart, from runs that aren't among those timed here. Atoms count as bonded within 1.22 times the sum of their covalent radii plus 0.1 Å, and hollows of different stacking aren't told apart.", "search": "The learned potential PET-MAD began 18 scans and 40 guesses with the bonds half made, and refined the lowest, which it also tried at 24 other places. Another learned potential climbed from 32 copies of the lowest tops. DFT tried 4 of the lowest paths, and a lower one may exist. Moves between sites and conformers are taken to be faster than the step. One calculator jumped between all these structures, which is the likely cause of any warning on its trajectory's energy.", "known_errors": ["Against 15 barriers of small molecules on Ru, Rh, Ir and NiAl, derived from measurements (three are those of functionals that match molecular beams, one of them RPBE), the mean absolute error was 0.41 eV (46% of the mean size) in rev-vdW-DF2, 0.50 (55%) in r²SCAN+rVV10, 0.35 (39%) in optB88-vdW and 0.16 (18%) in RPBE. On average rev-vdW-DF2 put the 7 from the gas 0.56 eV (77%) too low, the 5 splittings on the surface 0.29 eV (31%) too low and the 3 recombinations 0.28 eV (22%) too high. In rev-vdW-DF2, 29 differences between them of over 0.2 eV (0.87 on average) were 58% off, and 86% had the right sign. So rev-vdW-DF2 missed our pass mark (0.2 eV and 25%, with differences under 50% off and 85% right in sign). RPBE met it. Trends between faces are barely tested. No measured case had a halogen, a precursor or a large ligand, or was on Mo or a silicide.", "In all 26 whole reactions that were checked against tabulated enthalpies (of metal halides, carbonyls and RuO₄), all four methods put the way from the gaseous precursor to the film too far uphill, by a mean 1.6 to 1.9 eV a molecule (47% to 57% of the mean size). Their spread doesn't show this error, and how it's shared among the steps is unknown.", "A random 162 steps were searched again on PET-MAD alone, about three times as hard and from another seed. In rev-vdW-DF2 its top was over 0.1 eV lower (about 14% of a typical barrier) in 24, and that much higher in 11. Only 10 of the lower ones were converged saddles that lead to the products, and those were at most 0.5 eV lower.", "As a test of the program alone, VASP made r²SCAN+rVV10 single points on the same structures for 1099 steps of smaller fragments without spin. Its barriers differed from our DFT code's by a mean 0.004 eV (0.6% of their mean size), and by at most 0.03."], "outcome": "The top is a saddle that was converged on DFT's forces, with a negative curvature along its mode. DFT relaxations from its two sides gave the structures before and after it. Those could stop at 0.05 eV/Å, so either may be a shelf and no true minimum.", "top_above_the_reactants_eV": {"rev-vdW-DF2": 0.58, "r²SCAN+rVV10": 0.56, "optB88-vdW": 0.55, "RPBE": 0.48, "range": "0.10 eV, 18% of their mean size (0.03 eV without RPBE)"}, "reaction_energy_eV": {"rev-vdW-DF2": -0.19, "r²SCAN+rVV10": -0.21, "optB88-vdW": -0.17, "RPBE": -0.26, "range": "0.09 eV, 43% of their mean size (0.04 eV without RPBE)", "signs": "agree"}, "rates": {"about": "By transition-state theory, at kT/h over the highest in free energy of the top and the two sides, with no tunnelling, diffusion or count of equivalent paths. Where two fragments meet, a constant is per site, and is to be multiplied by both coverages. The adsorbate's atoms vibrate harmonically on a rigid slab, with imaginary modes and those under 50 cm⁻¹ raised to that, which understates the entropy of what is loosely bound.", "°C": [200, 300, 400], "forward": {"rev-vdW-DF2_zero_point_change_to_the_top_eV": -0.08, "rev-vdW-DF2_prefactor_over_the_top_at_300_°C_per_s": "3.5e+13", "log10_rate_constant_per_s": {"rev-vdW-DF2": [8.1, 9.2, 9.9], "r²SCAN+rVV10": [8.4, 9.3, 10.0], "optB88-vdW": [8.4, 9.4, 10.0], "RPBE": [9.2, 10.0, 10.6], "range": [1.1, 0.8, 0.7], "range_without_RPBE": [0.3, 0.2, 0.1]}}, "backward": {"rev-vdW-DF2_zero_point_change_to_the_top_eV": -0.06, "rev-vdW-DF2_prefactor_over_the_top_at_300_°C_per_s": "1.2e+13", "log10_rate_constant_per_s": {"rev-vdW-DF2": [5.5, 6.9, 7.9], "r²SCAN+rVV10": [5.5, 6.9, 7.9], "optB88-vdW": [5.9, 7.2, 8.2], "RPBE": [5.8, 7.1, 8.1], "range": [0.4, 0.3, 0.3], "range_without_RPBE": [0.4, 0.3, 0.3]}}}, "in_rev-vdW-DF2": {"apart": {"Mo((CH3)3CN)2(NH2)*": "Mo to 4 Mo; N to 1 Mo (×3)", "Mo((CH3)3CN)2*": "Mo to 4 Mo; N to 1 Mo (×2)", "NH2*": "N to 2 Mo"}, "along_the_path": {"before": {"eV_against_the_top_on_the_structures_mesh": -0.55, "parting_Mo1–N30_Å": 2.12, "bonded": "Mo to 4 Mo; N to 1 Mo (×3)"}, "top": {"eV_against_the_top_on_the_structures_mesh": 0.0, "parting_Mo1–N30_Å": 2.9, "bonded": "Mo to 4 Mo; N to 1 Mo (×3)"}, "after": {"eV_against_the_top_on_the_structures_mesh": -0.57, "parting_Mo1–N30_Å": 3.59, "bonded": "Mo to 4 Mo; N to 1 Mo (×2); N to 2 Mo"}}, "at_the_top": {"bonds_to_the_slab_Å": {"Mo1–Mo(s)": [2.59, 2.76, 2.77, 2.77], "N15–Mo(s)": [2.05], "N29–Mo(s)": [2.05], "N30–Mo(s)": [2.07]}, "own_bonds_Å": {"C2–C6": 1.54, "C6–C7": 1.54, "C6–C11": 1.54, "Mo1–N15": 1.94, "C6–N15": 1.46, "C16–C20": 1.54, "C20–C21": 1.54, "C20–C25": 1.54, "Mo1–N29": 1.93, "C20–N29": 1.46}, "bader_charge_e": -1.23, "bader_charges_e": {"Mo1": 0.93, "C2": 0.0, "C6": 0.39, "C7": 0.01, "C11": 0.01, "N15": -1.15, "C16": 0.01, "C20": 0.39, "C21": 0.01, "C25": 0.01, "N29": -1.14, "N30": -1.16}, "work_function_eV": {"clean": 4.16, "with_it": 3.41}, "d_band_centre_of_the_bonded_atoms_when_clean_eV": -0.31, "largest_move_of_a_slab_atom_Å": 0.19, "wavenumbers_cm-1": "186i 47 55 65 80 82 91 118 143 169 181 194 201 207 238 244 253 265 284 293 295 315 328 347 352 359 383 387 404 473 491 504 505 512 584 593 620 767 772 873 876 884 887 917 920 977 982 992 1007 1008 1024 1153 1165 1183 1186 1191 1192 1289 1296 1309 1314 1346 1349 1402 1404 1412 1417 1423 1424 1425 1431 1440 1443 1448 1455 1473 2763 2780 2814 2838 2918 2921 2958 2959 2962 2963 2985 2988 2997 2999 3007 3011 3014 3016 3371 3479", "structure_Å": "Mo1 0.00 0.00 1.54; C2 -3.72 -1.33 2.76; H3 -4.42 -1.19 1.90; H4 -4.36 -1.49 3.64; H5 -3.09 -2.21 2.61; C6 -2.86 -0.06 2.91; C7 -2.05 -0.16 4.22; H8 -2.70 -0.23 5.10; H9 -1.41 0.73 4.34; H10 -1.41 -1.06 4.19; C11 -3.77 1.18 2.97; H12 -4.47 1.12 3.82; H13 -3.18 2.10 3.07; H14 -4.37 1.24 2.04; N15 -1.92 0.04 1.80; C16 3.72 -1.28 2.84; H17 3.11 -2.18 2.71; H18 4.40 -1.15 1.97; H19 4.36 -1.40 3.73; C20 2.82 -0.03 2.96; C21 1.98 -0.14 4.24; H22 1.35 -1.05 4.21; H23 2.61 -0.19 5.14; H24 1.32 0.74 4.34; C25 3.69 1.24 3.02; H26 3.06 2.14 3.05; H27 4.34 1.28 2.13; H28 4.34 1.23 3.91; N29 1.91 0.03 1.83; N30 -0.28 2.88 1.74; H31 0.39 3.39 2.32; H32 -1.16 2.74 2.25; Mo(s) -2.11 0.09 -0.23; Mo(s) 2.14 0.10 -0.20; Mo(s) 0.04 2.17 -0.17; Mo(s) 0.02 -1.93 -0.19"}}, "notes": ["Whatever has over nine atoms other than H is in a wider cell than the rest. Each energy is taken against its own cell's clean slab."], "doubts": ["Some of these results are doubtful; see the notes after them."], "notes_on_the_results": {"doubts": ["Mo((CH3)3CN)2(NH2)* had the program's warning on its electronic state: density in vacuum.", "Mo((CH3)3CN)2* had the program's warning on its electronic state: density in vacuum.", "The top had the program's warning on its electronic state: density in vacuum."]}, "run_times": ["a search for a fragment's poses with the learned potential PET-MAD (194 atoms): 1,768 s on 16 vCPUs (Intel Xeon).", "a search for a step's saddles with the learned potential PET-MAD (194 atoms): 2,879 s on 16 vCPUs (AMD EPYC).", "rev-vdW-DF2 search for a saddle and its ends in our DFT code, with the learned potential PET-MAD choosing the steps, 2 runs (194 atoms): 9,192 to 10,027 s each on 16 vCPUs (AMD EPYC, Intel Xeon).", "rev-vdW-DF2 relaxation of a slab in our DFT code (162 atoms): 446 s on 16 vCPUs (Intel Xeon).", "rev-vdW-DF2 single point on a slab in our DFT code, with a search for lower electronic states, 3 runs (162 to 194 atoms): 73 to 1,624 s each on 16 vCPUs (AMD EPYC, Intel Xeon).", "r²SCAN+rVV10 single point on a slab in our DFT code, with a search for lower electronic states, 2 runs (162 to 194 atoms): 229 to 283 s each on 16 vCPUs (AMD EPYC).", "optB88-vdW single point on a slab in our DFT code, with a search for lower electronic states, 2 runs (162 to 194 atoms): 88 to 148 s each on 16 vCPUs (AMD EPYC, Intel Xeon).", "RPBE single point on a slab in our DFT code, with a search for lower electronic states, 2 runs (162 to 194 atoms): 68 to 120 s each on 16 vCPUs (AMD EPYC).", "searches for saddles and their ends with a learned potential, and not DFT (194 atoms): 41 s on one shared H100.", "rev-vdW-DF2 force constants of an adsorbate by finite differences in our DFT code, 6 runs (194 atoms): 1,370 to 5,661 s each on 16 vCPUs (AMD EPYC, Intel Xeon)."]}